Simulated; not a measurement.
{"formula": "MgHfAu2", "space_group": "Fm-3m", "property": "plasma frequency and Fermi velocity", "method": {"name": "r²SCAN", "program": "The DFT code and BoltzTraP2 26.3.1", "known_error": "In our tests on 28 metals, its plasma frequencies missed the measured ones by 13% in the median and were mostly too high, most of all in the magnets Fe and FeSn, at 1.7 and 2.6 times the measured."}, "notes": ["BoltzTraP2 interpolated the bands from 256 irreducible k-points. The sums over the Fermi surface are at 300 K, without spin–orbit coupling. The plasma frequency is Drude's, unscreened. All electrons are taken to have one mean free path λ, which isn't calculated. Correlations that make electrons heavier are left out."], "values": {"plasma_frequency_eV": 6.17, "rms_fermi_velocity_1e5_m_per_s": 7.46, "resistivity_times_mean_free_path_1e-16_ohm_m2": 10.5}, "structure": {"cell": {"a": 6.649}, "sites": [["Mg", "4a", 0, 0, 0], ["Hf", "4b", 0.5, 0.5, 0.5], ["Au", "8c", 0.25, 0.25, 0.25]], "relaxed_in": "r²SCAN", "starting_structure": "a calculated one from the Alexandria database"}, "ground_state": {"method": "r²SCAN", "program": "dft", "energy_above_hull_meV_per_atom": 2, "magnetic_order": "none"}, "notes_on_the_results": {"notes": ["On their own k-mesh, these sums have 0.48 states per eV and atom at the Fermi level."]}, "run_times": {"this_property": ["r²SCAN single point with band energies, 5 runs (4 atoms, 9×9×9 k-mesh): from 7 s (bands at 45 k-points) to 16 s (bands at 320 k-points) on 4 vCPUs (AMD EPYC), summing to 56 s.", "BoltzTraP2, band interpolation and Boltzmann transport, 3 runs (4 atoms, 3 bands): from 7 s (45 irreducible k-points) to 9 s (256 irreducible k-points) on 4 vCPUs (AMD EPYC), summing to 24 s.", "Together these used 5.3 vCPU-minutes."]}}